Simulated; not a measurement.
{"formula": "CeCrN2H", "space_group": "P4/mmm", "property": "effective masses", "method": {"name": "r²SCAN without spin–orbit coupling or phonons, as the bare bands' conductivity masses, averaged over each edge's carriers at 300 K", "program": "The DFT code and BoltzTraP2 26.3.1", "known_error": "We have no test on magnets or on bands as narrow as its holes', whose masses depend strongly on the functional, and whose real carriers often hop as small polarons."}, "notes": ["A carrier's mass is the harmonic mean over directions.", "The distance to the next band is the least at one k-point, among the states within 0.1 eV of the edge.", "The moments are held in their order, which a real crystal may have lost at 300 K. Another order, even of nearly the same energy, can halve or double a heavy mass.", "Values are capped at 50 mₑ. A heavier mass is only rough, and the interpolation's noise can make it far too light.", "The remaining notes are on the crystal's structure and ground state.", "r²SCAN can choose the wrong magnetic order, or give one to a crystal that really has none."], "caution": "Some of these results are doubtful; see the notes after them.", "structure": {"cell": {"a": 3.901, "c": 3.386}, "sites": [["Ce", "1a", 0, 0, 0], ["Cr", "1d", 0.5, 0.5, 0.5], ["N", "2e", 0, 0.5, 0.5], ["H", "1c", 0.5, 0.5, 0]], "relaxed_in": "r²SCAN", "starting_structure": "a calculated one from the Alexandria database"}, "values": {"electron_mass_mₑ": 0.78, "electron_masses_by_direction_mₑ": {"in the ab plane": 9.2, "along c": 0.28}, "electron_density_of_states_mass_mₑ": 1.8, "effective_density_of_conduction_states_at_300_K_per_cm3": 6.3e+19, "distance_to_the_next_conduction_band_of_its_spin_eV": 0.08, "hole_mass_mₑ": 6.1, "hole_masses_by_direction_mₑ": {"in the ab plane": 4.1, "along c": "over 50"}, "hole_density_of_states_mass_mₑ": 14, "effective_density_of_valence_states_at_300_K_per_cm3": 1.4e+21, "distance_to_the_next_valence_band_of_its_spin_eV": 0.51}, "ground_state": {"method": "r²SCAN", "program": "dft", "energy_above_hull_meV_per_atom": 14, "magnetic_order": "antiferromagnetic"}, "notes_on_the_results": {"notes": ["Holes: 4.13 mₑ in the ab plane and 150 along c, with a harmonic mean of 6.12. Their density-of-states mass, with all bands and valleys, is 14.4 mₑ. At the edge's own wavevector, the next band of its spin lies 1.38 eV lower. Among the states within 0.1 eV of the edge, that vertical distance falls to about 0.51 eV.", "HSE06 puts a band edge in another valley, so the masses may differ from these.", "The gap of these bands, 0.18 eV, is well under HSE06's, 1.41, but HSE06 can overstate the gaps of such compounds, so either may be the nearer.", "The real crystal may be a metal, without these band edges.", "The conduction band may be cerium's 4f, which r²SCAN misplaces.", "The magnetic cell is twice as large as the crystal's primitive cell. That folds the bands, so the next band can be the same one, brought from another wavevector.", "The remaining notes are on the crystal's structure and ground state.", "Calculated moments can open a gap as narrow as this crystal's in one that is really a metal, as r²SCAN's do in TaSe₂, though a real gap may also be wider."]}, "run_times": {"this_property": ["r²SCAN single point with band energies (10 atoms, 7×7×7 k-mesh, bands at 59 k-points, spin-polarised): 28 s on 4 vCPUs (Intel Xeon).", "r²SCAN single point with band energies, 5 runs (10 atoms, 7×7×7 k-mesh, spin-polarised): from 9 s (bands at 125 k-points) to 25 s (bands at 282 k-points) on 16 vCPUs (Intel Xeon), summing to 78 s.", "BoltzTraP2, band interpolation and Boltzmann transport (10 atoms, 24 bands, 636 irreducible k-points): 39 s on 4 vCPUs (AMD EPYC).", "Together these used 25 vCPU-minutes."]}}